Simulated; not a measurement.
{"formula": "CsRbCdH4", "space_group": "Cmcm", "property": "Bader charges", "method": {"name": "r²SCAN, with Bader's analysis of the density", "program": "our DFT code", "known_error": "In our tests on over 100 crystals, our DFT code's and VASP's mean charges of an element differed by 0.01 e in the median, and by about 0.3 e at most, in perchlorates, where our DFT code's match a calculation with all the electrons."}, "notes": ["A Bader charge is not an oxidation state: in a salt it's usually smaller, and in an alloy it also counts how the atoms share the space.", "Our own script averages the atoms' charges, and gives any maximum of the density on a bond between two like atoms of a non-metal or metalloid to those atoms.", "The remaining notes are on the crystal's structure and ground state.", "The gap in r²SCAN is typically 20 to 30% too narrow, by our tests."], "structure": {"cell": {"a": 6.37, "b": 11.051, "c": 9.43}, "sites": [["Cs", "4a", 0, 0, 0], ["Rb", "4c", 0, 0.3033, 0.25], ["Cd", "4c", 0, 0.6398, 0.25], ["H", "8f", 0, 0.2692, 0.5886], ["H", "8g", 0.2299, 0.5411, 0.25]], "relaxed_in": "r²SCAN", "starting_structure": "a calculated one from the Alexandria database"}, "values": {"mean_charges_e": {"Cs": 0.8, "Rb": 0.84, "Cd": 0.49, "H": -0.53}, "mean_basin_volumes_Å3": {"Cs": 41.5, "Rb": 32.3, "Cd": 27.2, "H": 15.8}}, "ground_state": {"method": "r²SCAN", "program": "our DFT code", "energy_above_hull_meV_per_atom": 41, "magnetic_order": "none"}, "run_times": {"this_property": ["Our DFT code, r²SCAN single point with Bader charges (14 atoms, 120 k-points): 11 s on 4 vCPUs (AMD EPYC)."]}}